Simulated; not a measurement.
{"formula": "CoMn(PO4)2", "space_group": "P2_1/m", "property": "band gap", "method": {"name": "HSE06, without phonons or spin–orbit coupling", "program": "dft", "known_error": "In our tests on 44 magnetic insulators of 3d metals, HSE06 missed the measured gap, mostly an edge of absorption, by 0.7 eV on average, and was usually too wide."}, "notes": ["Whether the gap is direct is judged in the zone of the magnetic cell, which is twice as large as the crystal's primitive cell and folds its bands.", "The remaining notes are on the crystal's structure and ground state.", "r²SCAN+U can choose the wrong magnetic order, or give one to a crystal that really has none."], "values": {"band_gap_eV": 2.23, "gap_type": "direct", "least_direct_gap_eV": 2.23, "sizes_of_the_largest_moments_within_atomic_spheres_μB": {"Mn": 3.27, "Co": 3.11}}, "structure": {"cell": {"a": 4.738, "b": 5.809, "c": 9.732, "beta": 91.42}, "sites": [["Co", "2e", 0.0687, 0.25, 0.2803], ["Mn", "2e", 0.4264, 0.25, 0.7823], ["P", "2e", 0.6034, 0.25, 0.0934], ["P", "2e", 0.8944, 0.25, 0.5942], ["O", "2e", 0.2147, 0.25, 0.6192], ["O", "2e", 0.2889, 0.25, 0.1142], ["O", "2e", 0.6628, 0.25, 0.9395], ["O", "2e", 0.8309, 0.25, 0.4414], ["O", "4f", 0.247, 0.5421, 0.3319], ["O", "4f", 0.2411, 0.5456, 0.8334]], "relaxed_in": "r²SCAN+U (U = 2.3 eV on Co and 1.7 eV on Mn)", "starting_structure": "a calculated one from the Materials Project"}, "ground_state": {"method": "r²SCAN+U", "program": "dft", "energy_above_hull_meV_per_atom": 33, "band_gap_eV": 0.99, "magnetic_order": "antiferromagnetic", "kind_of_order_is_decided_in_this_method": false}, "run_times": {"this_property": ["HSE06 single point with band energies (48 atoms, 18 k-points, bands at 7 k-points, spin-polarised): 2.1 min on 32 vCPUs (Intel Xeon)."]}}